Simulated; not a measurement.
{"formula": "TlCdPS4", "space_group": "P2_1/m", "property": "Bader charges", "method": {"name": "r²SCAN+rVV10, with Bader's analysis of the density", "program": "our DFT code", "known_error": "In our tests on over 100 crystals, our DFT code's and VASP's mean charges of an element differed by 0.01 e in the median, and by about 0.3 e at most, in perchlorates, where our DFT code's match a calculation with all the electrons."}, "notes": ["Sites are numbered by element in the order of the structure's list, and are given only where an element's atoms differ by 0.05 e or more.", "A Bader charge is not an oxidation state: in a salt it's usually smaller, and in an alloy it also counts how the atoms share the space.", "Our own script averages the atoms' charges, and gives any maximum of the density on a bond between two like atoms of a non-metal or metalloid to those atoms.", "The values leave out spin–orbit coupling.", "The remaining notes are on the crystal's structure and ground state.", "The gap in r²SCAN+rVV10 is typically 20 to 30% too narrow, by our tests."], "caution": "The crystal's structure or ground state is in some doubt; see the notes after the results.", "structure": {"cell": {"a": 6.204, "b": 6.642, "c": 8.318, "beta": 107.43}, "sites": [["Tl", "2e", 0.2476, 0.25, 0.0667], ["Cd", "2e", 0.2342, 0.25, 0.5492], ["P", "2e", 0.7898, 0.25, 0.6777], ["S", "2e", 0.5823, 0.25, 0.4357], ["S", "2e", 0.6073, 0.25, 0.8427], ["S", "4f", 0.0077, 0.007, 0.7152]], "relaxed_in": "r²SCAN+rVV10", "starting_structure": "a calculated one from the Alexandria database"}, "values": {"mean_charges_e": {"Tl": 0.7, "Cd": 1.06, "P": 1.56, "S": -0.83}, "charges_of_unlike_sites_e": {"S1": -0.83, "S2": -0.88, "S3": -0.8}, "mean_basin_volumes_Å3": {"Tl": 29.5, "Cd": 16.8, "P": 9.8, "S": 26.9}}, "ground_state": {"method": "r²SCAN+rVV10", "program": "our DFT code", "energy_above_hull_meV_per_atom": 17, "magnetic_order": "none"}, "notes_on_the_results": {"notes": ["The remaining notes are on the crystal's structure and ground state.", "The crystal's relaxation moved far from the starting structure."]}, "run_times": {"this_property": ["Our DFT code, r²SCAN+rVV10 single point with Bader charges (14 atoms, 120 k-points): 20 s on 16 vCPUs (Intel Xeon)."]}}